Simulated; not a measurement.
{"formula": "HfTi2Ni", "space_group": "P4/mmm", "property": "plasma frequency and Fermi velocity", "method": {"name": "r²SCAN", "program": "The DFT code and BoltzTraP2 26.3.1", "known_error": "In our tests on 28 metals, its plasma frequencies missed the measured ones by 13% in the median and were mostly too high, most of all in the magnets Fe and FeSn, at 1.7 and 2.6 times the measured."}, "notes": ["BoltzTraP2 interpolated the bands from 660 irreducible k-points. The sums over the Fermi surface are at 300 K, without spin–orbit coupling. The plasma frequency is Drude's, unscreened. All electrons are taken to have one mean free path λ, which isn't calculated. Correlations that make electrons heavier are left out."], "structure": {"cell": {"a": 3.047, "c": 7.035}, "sites": [["Hf", "1a", 0, 0, 0], ["Ti", "2h", 0.5, 0.5, 0.2899], ["Ni", "1b", 0, 0, 0.5]], "relaxed_in": "r²SCAN", "starting_structure": "a calculated one from the Alexandria database"}, "values": {"plasma_frequency_eV": 3.55, "rms_fermi_velocity_1e5_m_per_s": 2.88, "resistivity_times_mean_free_path_1e-16_ohm_m2": 12.1, "lowest_plasma_frequency_eV": 3.14, "highest_plasma_frequency_eV": 3.74, "resistivity_times_mean_free_path_along_best_axis_1e-16_ohm_m2": 11.6, "resistivity_times_mean_free_path_along_worst_axis_1e-16_ohm_m2": 13.5}, "ground_state": {"method": "r²SCAN", "program": "dft", "energy_above_hull_meV_per_atom": 101, "magnetic_order": "none"}, "notes_on_the_results": {"notes": ["The plasma frequency is 3.74 eV in the ab plane and 3.14 along c, with a root mean square of 3.55. On their own k-mesh, these sums have 0.95 states per eV and atom at the Fermi level.", "The resistivity times λ is 11.6 × 10⁻¹⁶ Ω m² in the ab plane and 13.5 along c, with a harmonic mean of 12.1."]}, "run_times": {"this_property": ["r²SCAN single point with band energies, 5 runs (4 atoms, 648 k-points): from 12 s (bands at 320 k-points) to 18 s (bands at 288 k-points) on 4 vCPUs (Intel Xeon), summing to 75 s.", "BoltzTraP2, band interpolation and Boltzmann transport, 3 runs (4 atoms, 5 bands): from 3 s (126 irreducible k-points) to 4 s (660 irreducible k-points) on 4 vCPUs (AMD EPYC), summing to 10 s.", "Together these used 5.7 vCPU-minutes."]}}